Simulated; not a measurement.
{"formula": "SiC", "space_group": "P3m1", "property": "surface energy and band edges", "of": {"face": "(0 0 0 1)", "terminations": ["C, with Si at 0.63 Å beneath it as cut", "Si, with C at 0.63 Å beneath it as cut"], "pattern": "2 of 2 that end so"}, "method": {"name": "r²SCAN on a slab", "program": "our DFT code"}, "notes": ["The cut breaks 12.2 Si–C (1.89 Å) bonds per nm², for the two new faces together.", "The slab's two sides differ, so its energy and stress are their means, and any pair of numbers is in the order of the terminations.", "The slab is bare and stoichiometric. A learned potential (PET-OMat) chose its cut.", "The remaining notes are on the crystal's structure and ground state.", "The gap in r²SCAN is typically 20 to 30% too narrow, by our tests."], "caution": "Some of these results are doubtful; see the notes after them.", "values": {"mean_surface_energy_J_per_m2": null, "ionisation_energy_eV": null, "electron_affinity_eV": null}, "structure": {"cell": {"a": 3.078, "c": 12.593}, "sites": [["Si", "1a", 0, 0, 0], ["Si", "1a", 0, 0, 0.4005], ["Si", "1b", "1/3", "2/3", 0.2001], ["Si", "1b", "1/3", "2/3", 0.6005], ["Si", "1c", "2/3", "1/3", 0.8003], ["C", "1a", 0, 0, 0.15], ["C", "1a", 0, 0, 0.5509], ["C", "1b", "1/3", "2/3", 0.3505], ["C", "1b", "1/3", "2/3", 0.7505], ["C", "1c", "2/3", "1/3", 0.9503]], "relaxed_in": "r²SCAN", "starting_structure": "a calculated one from the Materials Project", "slab": {"atoms": 20, "thickness_A": 25.2, "surface_cell": {"a": 3.08, "b": 3.08, "gamma": 120.0}}}, "ground_state": {"method": "r²SCAN", "program": "our DFT code", "energy_above_hull_meV_per_atom": 0, "magnetic_order": "none"}, "notes_on_the_results": {"notes": ["As cut, the slab has an electric field inside, from a polar cut or from charge that passes between its sides, and it wasn't relaxed. Another termination of this face needn't have one. Such a field tilts a slab's levels, and makes its energy depend on its thickness. So its figures are unreliable, and none is given as a value.", "The remaining notes are on the crystal's structure and ground state.", "Another structure of this formula is level with the crystal within the error of its estimate. The estimate rests on a stored DFT result in VASP's r²SCAN, shifted by a fit to the scale of our DFT code's r²SCAN. Only the shift depends on a structure that a learned potential relaxed."], "on_the_method": {"known_error": "None applies, since it gives no value."}}, "run_times": {"this_property": ["The learned potential PET-OMat, first guess at the structure, which DFT may not use (10 atoms): 8 s on 4 vCPUs (AMD EPYC).", "The learned potential PET-OMat, screening and relaxations of candidate slabs, 5 runs (at most 128 atoms): from 30 s (1 face) to 5.3 min (14 faces) on 16 vCPUs (AMD EPYC), summing to 13 min.", "Our DFT code, r²SCAN relaxation in a fixed cell, 2 runs (cell with vacuum, 5 steps): 27 s (70 atoms, 8 k-points) and 52 s (110 atoms, 10 k-points) on 16 vCPUs (AMD EPYC).", "Our DFT code, r²SCAN single point, 18 runs: from 7 s (10 atoms, 1,944 k-points) to 2.9 min (120 atoms, 45 k-points, cell with vacuum) on 16 vCPUs (AMD EPYC), summing to 17 min.", "Our DFT code, r²SCAN single point, 8 runs: from 4 s (10 atoms, 98 k-points) to 17 s (10 atoms, 396 k-points) on 4 vCPUs (AMD EPYC), summing to 94 s.", "Our DFT code, r²SCAN single point with band energies (110 atoms, 18 k-points, bands at 22 k-points, cell with vacuum): 1.7 min on 16 vCPUs (AMD EPYC).", "Our DFT code, r²SCAN single point with band energies, 2 runs (10 atoms, bands at 1 k-point): 4 s (98 k-points) and 5 s (144 k-points) on 4 vCPUs (AMD EPYC).", "Our DFT code, HSE06 single point with band energies (10 atoms, 144 k-points, bands at 1 k-point): 13 s on 16 vCPUs (AMD EPYC).", "Our DFT code, HSE06 single point (70 atoms, 8 k-points, cell with vacuum): 13 min on 16 vCPUs (AMD EPYC).", "Together these used 13 vCPU-hours.", "These runs were for 7 cuts of its faces together."]}}